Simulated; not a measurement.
{"formula": "Y2Sc3S4", "space_group": "P-3m1", "property": "relaxed structure and formation energy", "method": {"name": "r²SCAN", "program": "dft", "known_error": "On compounds other than oxides and halides in our tests, it missed measured formation enthalpies by 0.06 eV per atom and volumes by 1.6% on average. Its competing phases and elements may have used any of our builds. Put on one zero, their energies agreed within 0.13 meV per atom in nine of ten, but about one magnetic run in fifty ended in another state."}, "notes": ["A learned potential took the relaxation's first steps, and DFT finished it. No distortion of lower symmetry was looked for, except any that an order of spins or orbitals brings, so the crystal may be unstable against one.", "The hull is built from a list of measured and predicted phases of these elements, in the same method. Most of those were relaxed by a learned potential and then loosely by DFT, which in a few left the potential's cell as it was.", "In our tests the cohesive energies of 22 transition metals missed by 0.4 eV per atom on average, and a compound carries its elements' errors in proportion.", "The states at the Fermi level are averaged over about 0.1 eV.", "A label such as Sc1 counts that element's sites, in the structure's order.", "The formation energy is relative to hcp Y (ferromagnetic in r²SCAN, unlike the real metal; the moments lower that metal by about 40 meV per Y atom), hcp Sc (ferromagnetic in r²SCAN, unlike the real metal; the moments lower that metal by about 40 meV per Sc atom) and orthorhombic S₈.", "Our list of phases has no other structure of this formula, so none was compared."], "caution": "Some of these results are doubtful; see the notes after them.", "structure": {"cell": {"a": 3.736, "c": 15.184}, "sites": [["Y", "2d", "1/3", "2/3", 0.2099], ["Sc", "1a", 0, 0, 0], ["Sc", "2d", "1/3", "2/3", 0.5853], ["S", "2c", 0, 0, 0.3193], ["S", "2d", "1/3", "2/3", 0.9023]], "relaxed_in": "r²SCAN", "before_relaxation": {"source": "a calculated one from the Alexandria database", "space_group": "P-3m1", "cell": {"a": 3.742, "c": 15.208}, "sites": [["Y", "2d", "1/3", "2/3", 0.2104], ["Sc", "1a", 0, 0, 0], ["Sc", "2d", "1/3", "2/3", 0.5851], ["S", "2c", 0, 0, 0.3206], ["S", "2d", "1/3", "2/3", 0.9026]]}}, "values": {"formation_energy_eV_per_atom": -1.917, "energy_above_hull_meV_per_atom": 33, "cohesive_energy_eV_per_atom": 5.49, "band_gap_eV": 0.0, "states_at_fermi_level_per_eV_per_atom": 0.65, "unenhanced_sommerfeld_coefficient_mJ_per_K2_per_mol_of_atoms": 1.54, "density_g_per_cm3": 3.99, "volume_Å3_per_atom": 20.39, "magnetic_order": "none", "list_of_orders": [{"order": "parallel spins", "energy_meV_per_magnetic_atom": -1.3}, {"order": "no moments", "energy_meV_per_magnetic_atom": 0}], "dimensions_of_bonding": 3, "is_polar": false, "nearest_neighbours_Å": {"Sc–S": 2.6, "Y–S": 2.72}, "neighbours": {"Y": "6 S (3 at 2.72 and 3 at 2.75 Å) [YS₆ octahedron, angles 86 to 94°]", "Sc1": "6 S at 2.62 Å [ScS₆ octahedron]", "Sc2": "3 S at 2.60 Å and 3 Sc at 3.37 Å", "S1": "3 Sc at 2.60 Å and 3 Y at 2.72 Å", "S2": "3 Sc at 2.62 Å and 3 Y at 2.75 Å"}, "shortest_distances_of_other_pairs_Å": {"Y–Y": 3.74, "Y–Sc": 3.78}, "lowest_mixture_of_other_formulas": [{"formula": "ScS", "space_group": "P6_3/mmc", "share_of_atoms": 0.444, "formation_energy_eV_per_atom": -2.123, "structure_is_by_analogy": true}, {"formula": "YS", "space_group": "Fm-3m", "share_of_atoms": 0.444, "formation_energy_eV_per_atom": -2.264, "structure_is_from": "the Materials Project"}, {"formula": "Sc", "share_of_atoms": 0.111}], "energy_above_that_mixture_meV_per_atom": 33}, "notes_on_the_results": {"notes": ["Through its 6 S, Y shares edges with 6 Y and 6 Sc, and corners with 6 Sc. Through its 6 S, Sc1 shares edges with 6 Y and 6 Sc, and corners with 6 Y. Through its 3 S, Sc2 shares edges with 3 Y, and corners with 3 Y and 6 Sc (Sc–S–Sc 92°).", "This is the lowest state found from seven collinear starts. The list's distances and energies, per magnetic atom, are from rougher runs with fewer k-points, on the structure relaxed from parallel spins. With the two compared states relaxed and with the full k-points, the lowest of them loses its moments. The atoms that count as magnetic here are 2/3 of the Sc."]}, "run_times": {"relaxation_and_ground_state": ["The learned potential PET-MAD, first guess at the structure, which DFT may not use (9 atoms): 18 s on 4 vCPUs (AMD EPYC).", "r²SCAN single point, 8 runs (9 atoms): from 7 s (225 k-points, light settings) to 16 s (676 k-points) on 4 vCPUs (AMD EPYC), summing to 96 s.", "r²SCAN single point, 5 runs (spin-polarised): from 13 s (18 atoms, 144 k-points, light settings) to 26 s (9 atoms, 676 k-points) on 16 vCPUs (AMD EPYC), summing to 95 s.", "r²SCAN relaxation (9 atoms, 300 k-points, 5 steps): 9 s on 16 vCPUs (AMD EPYC).", "r²SCAN single point with band energies (9 atoms, 324 k-points, bands at 165 k-points): 10 s on 16 vCPUs (AMD EPYC).", "Together these used 38 vCPU-minutes."]}}